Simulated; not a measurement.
{"material": "Cu(001) on PbWO₄(001) (scheelite structure)", "family": "metal films on oxides and halides", "design": {"metal": "Cu(001)", "substrate": "PbWO4(001)"}, "interface": "Cu(001) on PbWO₄(001) (scheelite structure)", "metal_structure": "fcc", "model": "A clean film on a clean face, at 0 K. It is strained to a common cell with at least six of its atoms to a layer, and never to a smaller one or a multiple of that, even where the two lattices match, so it usually meets the face at many different sites. The work of adhesion is the work to part them, or twice the metal's surface energy if that is less. The contact angle follows from it by the Young–Dupré equation.", "method": "r²SCAN+rVV10 with PAW at 450 eV, in the DFT code. The learned potential PET-MAD searched for the face's reconstruction and the film's placing, and DFT relaxed the lowest that it found, with the ceramic's lower half held and the film's outer layers rigid. There is no dipole correction. Each material's crystal and surface energy, and an insulator's band edges, were calculated once beforehand, and aren't among this design's timed runs.", "check_against_measurements": {"summary": "The work of adhesion was compared with published wetting, mostly read at second hand (Harding 1970, Ogino 1973, Li 1992, Gladkikh 2015, and others). Nearly all is of liquid drops, whose works were divided by 0.78, the median ratio of the liquids' measured tensions to the calculated surface energies. On 46 pairs, changes were 0.73 J/m² off, against 0.84 for predicting none, but changes of substrate alone were no better than predicting none, and Fe, Co and Ni on silica came out about 1 J/m² too low. So the least change is supported only for a change of metal. A single contact angle, fitted to all pairs, does better, at 0.60. Pairs that reacted in the laboratory were left out, though some are allowed here, such as Ti on MgO. The angle was not scored, and the height and the barrier are unchecked. Three pairs that were found later, on Y₂O₃ and BaTiO₃, were missed by 0.4 to 0.6 J/m², and leave those figures nearly as they are. Only 16 of the listed crystals were compared, so the rest are unchecked, as are films of Sb, Bi and compounds.", "properties": {"work of adhesion": {"bar": "missed, with an error in a change of 0.73 J/m² where at most 0.45 was allowed, and 73% of signs right where 80% were needed", "least_change_taken_as_resolved": "0.8 J/m²"}}, "failed": {"a work of adhesion's change between two substrates": "an error in a change of 0.68 J/m², against a bar of 0.45 and 0.60 for predicting no change"}}, "warnings": ["There is no Hubbard U, and no spin unless the metal is a magnet, so electrons that pass to the oxide's cations are poorly described.", "There is no spin–orbit coupling, which weakens the bonds of metallic bismuth, and lowers the conduction edge of a compound of lead or bismuth."], "work_of_adhesion_J_per_m2": 0.88, "work_to_part_J_per_m2": 0.88, "work_to_part_before_sides_relax_J_per_m2": 1.29, "work_to_part_by_PET_MAD_J_per_m2": 0.61, "given_back_as_sides_relax_J_per_m2": {"film": 0.04, "ceramic": 0.37}, "contact_angle_degrees": 124, "metal_surface_energy_J_per_m2": 2.02, "ceramic_surface_energy_mean_of_both_faces_J_per_m2": 0.52, "first_layer_above_highest_ceramic_atom_angstrom": 1.65, "first_layer_to_nearest_ceramic_atom": {"Cu–O": {"least_angstrom": 2.01, "mean_angstrom": 2.52, "film_atoms": 9, "film_atoms_near_the_least": 5, "near_means_within_angstrom": 0.35}, "Cu–Pb": {"least_angstrom": 2.76, "mean_angstrom": 3.34, "film_atoms": 9, "film_atoms_near_the_least": 3, "near_means_within_angstrom": 0.35}, "Cu–W": {"least_angstrom": 3.33, "mean_angstrom": 3.81, "film_atoms": 9, "film_atoms_near_the_least": 5, "near_means_within_angstrom": 0.35}}, "in_the_top_angstrom_of_a_cell_of_the_bare_face": "2 O and 1 Pb", "area_angstrom2": 59.5, "film_principal_strains": [0.0208, 0.0208], "angle_as_laid_between_film_shortest_in_plane_bond_and_face_shortest_repeat_degrees": 45.0, "k_mesh": [3, 3, 1], "electron_barrier_with_HSE06_edges_eV": 1.48, "ceramic_HSE06_gap_on_its_mesh_eV": 4.36, "barrier_range_over_the_middle_atoms_eV": 0.42, "barrier_definition": "The bulk's HSE06 conduction edge, lined up on the electrostatic potential at the slab's middle atoms, less the slab's r²SCAN+rVV10 Fermi level. The range is the span of those atoms' line-ups. That span is between single sites of a thin, relaxed slab, and isn't the mean's error. In 173 test designs the innermost atoms alone moved the mean by at most about 0.25 eV.", "bulk_HSE06_and_r2SCAN_edges_seconds_on_16_CPUs": 376, "crystals": ["PbWO₄ is indexed in I41/a, with a = 5.452 Å, c = 11.933 Å, as DFT relaxed it. It started from the Crystallography Open Database's entry 9009813, which PET-MAD relaxed first."], "structure_relaxed_by_PET_MAD": {"cell_angstrom": [[5.452, 5.452, 0.0], [-5.452, 5.452, 0.0], [0.0, 0.0, 29.075]], "elements": ["O", "O", "O", "O", "Pb", "Pb", "W", "W", "O", "O", "O", "O", "O", "O", "O", "O", "Pb", "Pb", "W", "W", "O", "O", "O", "O", "O", "O", "O", "O", "Pb", "Pb", "W", "W", "O", "O", "O", "O", "O", "O", "O", "O", "Pb", "Pb", "W", "W", "O", "O", "O", "O", "Cu", "Cu", "Cu", "Cu", "Cu", "Cu", "Cu", "Cu", "Cu", "Cu", "Cu", "Cu", "Cu", "Cu", "Cu", "Cu", "Cu", "Cu", "Cu", "Cu", "Cu", "Cu", "Cu", "Cu", "Cu", "Cu", "Cu", "Cu", "Cu", "Cu", "Cu", "Cu", "Cu", "Cu", "Cu", "Cu"], "positions_angstrom": [[0.745, 4.11, 5.5], [0.745, 9.562, 5.5], [-0.926, 7.258, 5.535], [-0.926, 1.806, 5.535], [-2.641, 5.586, 6.462], [2.811, 5.586, 6.462], [0.048, 2.879, 6.525], [0.048, 8.331, 6.525], [1.441, 1.945, 7.264], [1.441, 7.398, 7.264], [-1.116, 9.194, 7.633], [-1.116, 3.741, 7.633], [-1.188, 6.348, 8.341], [4.264, 6.348, 8.341], [1.381, 4.74, 8.387], [-4.071, 4.74, 8.387], [-2.675, 8.217, 9.351], [-2.675, 2.765, 9.351], [-5.432, 5.448, 9.331], [0.021, 5.448, 9.331], [0.785, 1.264, 10.332], [0.785, 6.716, 10.332], [-0.785, 9.641, 10.332], [-0.785, 4.189, 10.332], [-1.923, 6.733, 11.444], [3.531, 6.611, 11.597], [1.897, 4.28, 11.533], [-3.501, 4.247, 11.451], [0.01, 2.736, 12.295], [0.056, 8.192, 12.273], [-2.692, 5.482, 12.441], [2.727, 5.414, 12.612], [-3.925, 6.312, 13.46], [1.584, 6.421, 13.616], [4.013, 4.519, 13.533], [-1.43, 4.632, 13.397], [-1.311, 7.326, 14.372], [-1.404, 1.843, 14.534], [1.554, 3.768, 14.267], [1.411, 8.99, 14.418], [0.252, 0.12, 15.476], [-0.197, 5.297, 15.466], [2.943, 2.981, 15.138], [-2.947, 2.397, 15.273], [-3.35, 7.356, 16.275], [1.691, 6.582, 16.276], [3.765, 4.13, 16.233], [-2.374, 3.472, 16.601], [2.023, 13.247, 18.268], [3.965, 11.493, 18.382], [0.276, 15.144, 18.38], [0.244, 11.461, 18.376], [2.072, 9.718, 18.25], [-1.462, 13.315, 18.257], [3.915, 15.131, 18.247], [5.695, 13.312, 18.367], [2.056, 16.948, 18.242], [2.115, 15.122, 19.997], [3.872, 13.332, 20.021], [5.758, 11.504, 20.051], [0.271, 13.303, 20.034], [2.094, 11.472, 20.029], [3.895, 9.662, 20.047], [-1.589, 11.496, 19.994], [0.272, 9.662, 20.02], [2.11, 7.862, 20.013], [2.09, 13.31, 21.795], [3.907, 11.492, 21.795], [0.272, 15.127, 21.795], [0.272, 11.492, 21.795], [2.09, 9.675, 21.795], [-1.545, 13.31, 21.795], [3.907, 15.127, 21.795], [5.725, 13.31, 21.795], [2.09, 16.945, 21.795], [2.09, 15.127, 23.575], [3.907, 13.31, 23.575], [5.725, 11.492, 23.575], [0.272, 13.31, 23.575], [2.09, 11.492, 23.575], [3.907, 9.675, 23.575], [-1.545, 11.492, 23.575], [0.272, 9.675, 23.575], [2.09, 7.858, 23.575]]}, "structure_relaxed_by_DFT": {"cell_angstrom": [[5.452, 5.452, 0.0], [-5.452, 5.452, 0.0], [0.0, 0.0, 29.075]], "elements": ["O", "O", "O", "O", "Pb", "Pb", "W", "W", "O", "O", "O", "O", "O", "O", "O", "O", "Pb", "Pb", "W", "W", "O", "O", "O", "O", "O", "O", "O", "O", "Pb", "Pb", "W", "W", "O", "O", "O", "O", "O", "O", "O", "O", "Pb", "Pb", "W", "W", "O", "O", "O", "O", "Cu", "Cu", "Cu", "Cu", "Cu", "Cu", "Cu", "Cu", "Cu", "Cu", "Cu", "Cu", "Cu", "Cu", "Cu", "Cu", "Cu", "Cu", "Cu", "Cu", "Cu", "Cu", "Cu", "Cu", "Cu", "Cu", "Cu", "Cu", "Cu", "Cu", "Cu", "Cu", "Cu", "Cu", "Cu", "Cu"], "positions_angstrom": [[0.745, 4.11, 5.5], [0.745, 9.562, 5.5], [-0.926, 7.258, 5.535], [-0.926, 1.806, 5.535], [-2.641, 5.586, 6.462], [2.811, 5.586, 6.462], [0.048, 2.879, 6.525], [0.048, 8.331, 6.525], [1.441, 1.945, 7.264], [1.441, 7.398, 7.264], [-1.116, 9.194, 7.633], [-1.116, 3.741, 7.633], [-1.188, 6.348, 8.341], [4.264, 6.348, 8.341], [1.381, 4.74, 8.387], [-4.071, 4.74, 8.387], [-2.675, 8.217, 9.351], [-2.675, 2.765, 9.351], [-5.432, 5.448, 9.331], [0.021, 5.448, 9.331], [0.785, 1.264, 10.332], [0.785, 6.716, 10.332], [-0.785, 9.641, 10.332], [-0.785, 4.189, 10.332], [-1.92, 6.724, 11.335], [3.56, 6.614, 11.437], [1.896, 4.318, 11.352], [-3.523, 4.239, 11.34], [-0.014, 2.798, 12.368], [0.048, 8.174, 12.318], [-2.725, 5.487, 12.34], [2.743, 5.424, 12.463], [-3.96, 6.32, 13.348], [1.668, 6.506, 13.461], [4.066, 4.573, 13.375], [-1.493, 4.652, 13.314], [-1.359, 7.39, 14.274], [-1.394, 1.84, 14.452], [1.635, 3.856, 13.956], [1.394, 9.009, 14.332], [0.253, 0.191, 15.401], [-0.452, 5.27, 15.801], [2.923, 3.098, 14.981], [-3.005, 2.335, 15.13], [-3.486, 7.552, 16.095], [1.57, 6.59, 16.168], [3.732, 4.269, 16.078], [-2.404, 3.375, 16.495], [2.014, 13.23, 18.104], [3.921, 11.478, 18.223], [0.265, 15.1, 18.244], [0.243, 11.44, 18.219], [2.038, 9.694, 18.078], [-1.47, 13.27, 18.09], [3.933, 15.094, 18.079], [5.676, 13.26, 18.172], [2.067, 16.883, 18.072], [2.109, 15.09, 19.822], [3.865, 13.303, 19.842], [5.742, 11.47, 19.883], [0.253, 13.272, 19.869], [2.082, 11.446, 19.859], [3.868, 9.627, 19.872], [-1.598, 11.468, 19.824], [0.268, 9.616, 19.842], [2.093, 7.825, 19.815], [2.076, 13.276, 21.595], [3.894, 11.458, 21.595], [0.259, 15.093, 21.595], [0.259, 11.458, 21.595], [2.076, 9.641, 21.595], [-1.559, 13.276, 21.595], [3.894, 15.093, 21.595], [5.711, 13.276, 21.595], [2.076, 16.91, 21.595], [2.076, 15.093, 23.375], [3.894, 13.276, 23.375], [5.711, 11.458, 23.375], [0.259, 13.276, 23.375], [2.076, 11.458, 23.375], [3.894, 9.641, 23.375], [-1.559, 11.458, 23.375], [0.259, 9.641, 23.375], [2.076, 7.823, 23.375]]}, "notes_on_the_results": {"warnings": ["The ceramic's top, from which the height is taken, is at its highest O, and 0.30 Å above the bare face's. Of the atoms in its outer 1 Å, 1 of 4 O has risen by 0.30 Å, 2 of 2 Pb have risen by 0.14 to 0.55 Å and 1 of 4 O has sunk by 0.12 Å. The rest have kept their heights within 0.1 Å."]}, "run_times": ["search of a film's placings with PET-MAD (84 atoms): 113 s on 16 vCPUs (AMD EPYC).", "r²SCAN+rVV10 relaxation of a slab, 5 runs (36 to 84 atoms): 47 to 557 s each on 16 vCPUs (AMD EPYC, Intel Xeon).", "r²SCAN+rVV10 levels of a slab (84 atoms): 59 s on 16 vCPUs (AMD EPYC)."]}